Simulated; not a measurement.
{"formula": "BaScPd2", "space_group": "P4/mmm", "property": "Bader charges", "method": {"name": "r²SCAN, with Bader's analysis of the density", "program": "our DFT code", "known_error": "In our tests on over 100 crystals, our DFT code's and VASP's mean charges of an element differed by 0.01 e in the median, and by about 0.3 e at most, in perchlorates, where our DFT code's match a calculation with all the electrons."}, "notes": ["A Bader charge is not an oxidation state: in a salt it's usually smaller, and in an alloy it also counts how the atoms share the space.", "Our own script averages the atoms' charges, and gives any maximum of the density on a bond between two like atoms of a non-metal or metalloid to those atoms.", "Electrons between the atoms, as in an electride, count as an atom's unless the density has a maximum there."], "structure": {"cell": {"a": 3.468, "c": 7.522}, "sites": [["Ba", "1a", 0, 0, 0], ["Sc", "1b", 0, 0, 0.5], ["Pd", "2h", 0.5, 0.5, 0.3112]], "relaxed_in": "r²SCAN", "starting_structure": "a calculated one from the Alexandria database"}, "values": {"mean_charges_e": {"Ba": 1.04, "Sc": 1.62, "Pd": -1.33}, "mean_basin_volumes_Å3": {"Ba": 25.5, "Sc": 11.2, "Pd": 26.9}}, "ground_state": {"method": "r²SCAN", "program": "our DFT code", "energy_above_hull_meV_per_atom": 80, "magnetic_order": "none"}, "run_times": {"this_property": ["Our DFT code, r²SCAN single point with Bader charges (4 atoms, 2,352 k-points): 11 s on 4 vCPUs (AMD EPYC)."]}}